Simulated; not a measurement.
{"formula": "MoIr2Zn2", "space_group": "Cmmm", "property": "Bader charges", "method": {"name": "r²SCAN, with Bader's analysis of the density", "program": "our DFT code", "known_error": "In our tests on over 100 crystals, our DFT code's and VASP's mean charges of an element differed by 0.01 e in the median, and by about 0.3 e at most, in perchlorates, where our DFT code's match a calculation with all the electrons."}, "notes": ["A Bader charge is not an oxidation state: in a salt it's usually smaller, and in an alloy it also counts how the atoms share the space.", "Our own script averages the atoms' charges, and gives any maximum of the density on a bond between two like atoms of a non-metal or metalloid to those atoms.", "Electrons between the atoms, as in an electride, count as an atom's unless the density has a maximum there.", "The values leave out spin–orbit coupling."], "structure": {"cell": {"a": 2.794, "b": 18.752, "c": 2.825}, "sites": [["Mo", "2a", 0, 0, 0], ["Ir", "4j", 0, 0.4029, 0.5], ["Zn", "4i", 0, 0.1903, 0]], "relaxed_in": "r²SCAN", "starting_structure": "a calculated one from the Alexandria database"}, "values": {"mean_charges_e": {"Mo": 0.98, "Ir": -0.79, "Zn": 0.3}, "mean_basin_volumes_Å3": {"Mo": 12.1, "Ir": 17.4, "Zn": 13.5}}, "ground_state": {"method": "r²SCAN", "program": "our DFT code", "energy_above_hull_meV_per_atom": 73, "magnetic_order": "none"}, "run_times": {"this_property": ["Our DFT code, r²SCAN single point with Bader charges (5 atoms, 1,440 k-points): 26 s on 4 vCPUs (AMD EPYC)."]}}